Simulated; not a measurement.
{"formula": "MgBr2·6H2O", "space_group": "C2/m", "property": "Bader charges", "method": {"name": "r²SCAN+rVV10, with Bader's analysis of the density", "program": "our DFT code", "known_error": "In our tests on over 100 crystals, our DFT code's and VASP's mean charges of an element differed by 0.01 e in the median, and by about 0.3 e at most, in perchlorates, where our DFT code's match a calculation with all the electrons."}, "notes": ["A Bader charge is not an oxidation state: in a salt it's usually smaller, and in an alloy it also counts how the atoms share the space.", "Our own script averages the atoms' charges, and gives any maximum of the density on a bond between two like atoms of a non-metal or metalloid to those atoms.", "The remaining notes are on the crystal's structure and ground state.", "In a crystal of molecules, the gap in r²SCAN+rVV10 was typically 35 to 45% narrower than by G₀W₀ in our tests."], "values": {"mean_charges_e": {"Mg": 1.79, "O": -1.28, "H": 0.61, "Br": -0.72}, "mean_basin_volumes_Å3": {"Mg": 4.6, "O": 18.8, "H": 2.3, "Br": 37.8}}, "structure": {"cell": {"a": 10.143, "b": 7.033, "c": 6.25, "beta": 92.86}, "sites": [["Mg", "2a", 0, 0, 0], ["O", "4i", 0.1946, 0, 0.1089], ["O", "8j", 0.047, 0.211, 0.7881], ["H", "4i", 0.2324, 0, 0.2553], ["H", "4i", 0.2669, 0, 1.0134], ["H", "8j", 0.0182, 0.299, 0.2756], ["H", "8j", 0.1185, 0.2001, 0.6914], ["Br", "4i", 0.315, 0, 0.6094]], "relaxed_in": "r²SCAN+rVV10", "starting_structure": "a calculated one from the Materials Project"}, "ground_state": {"method": "r²SCAN+rVV10", "program": "our DFT code", "energy_above_hull_meV_per_atom": 0, "magnetic_order": "none"}, "run_times": {"this_property": ["Our DFT code, r²SCAN+rVV10 single point with Bader charges (21 atoms, 180 k-points): 8 s on 16 vCPUs (AMD EPYC)."]}}